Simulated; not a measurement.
{"property": "capture of carriers at a defect's level", "host": "zinc-blende GaAs", "formula": "GaAs", "space_group": "F-43m", "defect": "Hf on a site of Ga", "symbol": "Hf_Ga", "level": "(+1/0)", "series": ["Capture at the levels of Hf_Ga in zinc-blende GaAs", "Capture at the (+1/0) level of Hf_Ga in zinc-blende GaAs, alone and with a neighbouring defect", "Capture at the (+1/0) level of defects on a site of Ga in zinc-blende GaAs", "Capture at the (+1/0) level of Hf on a cation's site, in several hosts"], "method": "Every value is calculated by DFT, and not measured, in our plane-wave PAW DFT code. Each is under its method's name: the screened hybrid HSE06; DD-r²SCAN, which is r²SCAN with a share of 1/ε∞ = 0.086 of unscreened exact exchange; the middle-range hybrid HISS; or plain r²SCAN, whose gap is too narrow. The cell has 216 sites, on r²SCAN's lattice, with one mean-value k-point and smooth cutoffs centred on 300 eV (HSE06 and HISS) and 360 eV (DD-r²SCAN and r²SCAN). The defect's runs and the band edges take large frozen cores for As. Each charge's start came from a search of many sites, shapes and spins in r²SCAN and HSE06. HSE06 relaxed those starts. To find two states that a downhill path joins, one charge's structure is then given the other charge and relaxed. Each method relaxed both states at those spins, and followed each along the line through the minima, with closed shells kept unpolarised. Lower electronic states were searched for at both minima's structures, and not at the other points. The points take a looser SCF tolerance than the default, which moved a test's energy by under 0.2 meV. Where the carrier leaves its orbital on the defect, the difference of the two curves is extended as a straight line. Levels have Kumagai and Oba's correction (Phys. Rev. B 89, 195205), and count from that method's own band edges. The ions beyond the cell are added, as a second vibration that a point charge displaces, to the relaxation energies, Huang–Rhys factors, light, barriers and cross-sections. Cross-sections follow Alkauskas, Yan and Van de Walle (Phys. Rev. B 90, 075202), on each method's anharmonic curves. All take HSE06's electron–phonon coupling with the bands within 26 meV of the edge, uncorrected for the cell's charge, and a point charge's Sommerfeld factor at HSE06's harmonic mean mass. That analysis is by our own code. There is no spin–orbit coupling, dispersion term, vibrational entropy or narrowing of the gap by vibrations.", "lab_check": {"result": "This kind missed most of the marks that were set before it was compared with measurements. Only its levels passed. The figures are HSE06's, mostly for Si, Ge and GaN, and no gate oxide or silicon nitride was checked.", "levels": "Passed in HSE06 and DD-r²SCAN, and missed in the other two. 55 of 57 were found, and missed by 0.13 eV on average (10% of the gap), and by up to 0.67. DD-r²SCAN's missed by 0.13, HISS's by 0.18 and r²SCAN's by 0.28. Differences within a host missed by 0.14 eV, which is 90% of their mean size, though those over 0.2 eV had the right sign in 93% of pairs. The only three in oxides (Ga₂O₃ and ZnO) were all about 0.4 eV too shallow (34 to 71% of their depth). HSE06's gaps of GaN and AlN are 8% too narrow, and the other hybrids' 5 to 16% too wide. Oxides' gaps may be further off.", "relaxation_energies": "Missed. 20 were too large by 0.17 eV on average (53% of the measured mean), as an offset and not a factor, and the other hybrids' were larger still. In GaN about 0.07 eV of that comes from how the measured ones are defined. Changes within a host were good to 28%, and those over 0.1 eV had the right sign in 96% of pairs. Ten phonon energies were 37% too low, largely as they leave out the ions beyond the cell.", "light": "Missed. All 16 energies were too low, by 0.45 eV on average (17%; DD-r²SCAN's missed by 12% and HISS's by 11%) and by up to 1.3 in ZnO, though changes over 0.2 eV within a host all had the right sign. Ten widths in GaN were within 11% on average, but their order was unreliable.", "cross_sections": "Missed badly. 30 of 44 got a value. The 16 that release under three times their relaxation energy were off by a median factor of 10, and by up to 10⁵. The other 14 were off by a median factor of about 6,000, and by up to 10¹⁰ or more, nearly all too low, as were all 7 at attractive centres.", "barriers": "Missed. The cross-sections' own had a value for only 11, which missed by 0.02 eV on average, or as much as their size. Of the 16 classical barriers on the curves, 8 were under 0.1 eV, and the rest were 0.12 to 2.3 eV. So a high barrier or a small cross-section here doesn't show that the real capture is slow."}, "known_error": "A random sample, of 69 levels of 25 defects, was repeated in HSE06 in a cell about twice as large, at one k-point. In gaps over 2 eV the levels moved by 0.3% of the gap on average, the relaxation energies by 1.5% of their mean and the barriers by 5% of theirs. In narrower gaps those were 1.3%, 7% and 27%, the last mostly in a few cases. Cross-sections typically moved under twofold, but at worst by over 10⁵ (in Ge). By the later, fuller set of those repeats, about one in nine distances between the minima, and one in seven Huang–Rhys factors, moved by 10% or more. Searching 26 crossings in all coordinates changed their barriers by about 20% of their mean, and lowered 5 by over 0.1 eV. In a small cell, VASP's HSE06 repeated 172 sums of the two relaxation energies to 0.3% of their mean in the wider gaps, and to 0.5% in the narrower. In one more it ended in another electronic state, and was 55% higher. A barrier that rests on an extended curve is rough. Searching 47 defects again, with three times the random moves, found a state that was over 0.1 eV lower at 5 of their 154 stable charges (3%), all in oxides.", "definitions": "Q is the mass-weighted distance along the straight line from the higher charge's minimum (x = 0) to the lower's (x = 1). A charge's relaxation energy is its energy at the other's structure above its own minimum. Its phonon energy is from the cell's curvature along Q about that minimum, and its Huang–Rhys factor counts the phonons in its relaxation. A barrier on the curves is the least classical energy at which the two states meet, with the carrier at its band's edge. Tunnelling or a crossing off the line can make a real activation energy far lower, and a repulsive centre's field adds to it. Marcus's is (released − λ)²/4λ, for the mean relaxation energy λ, where the two are within twofold. A capture is inverted if it releases more than the final charge's relaxation energy. Light's energies are vertical ones, between the level and that band's edge. They're given where they lie in the gap and both charges keep the carrier on the defect, and don't show that it glows. A width is at half height, for a Gaussian. It takes one vibration along the line for all those in the cell, and so is narrower than they would give wherever soft and stiff ones both take part. A cross-section is for direct capture by many phonons alone, into one final structure, and is the coefficient over √(3kT/m), with the density-of-states mass. It leaves out capture through excited or hydrogen-like states, other vibrations, Auger capture and light, so a real one can be far larger. The carrier is taken to be in its band, though many oxides trap holes by themselves. A host's atom between the sites, with an empty site beside it, has sometimes just swung aside by about 1 Å, with its bonds whole. A small v is a vacancy.", "notes_with_values_in_HSE06_unless_they_name_another_method": ["Some of these results are doubtful; see the notes after them."], "band_gap_eV": {"HSE06": 1.35, "DD-r²SCAN": 1.35, "HISS": 1.72, "r²SCAN": 0.96}, "level_above_valence_band_eV": {"HSE06": 1.28, "DD-r²SCAN": 1.28, "HISS": 1.42, "r²SCAN": 1.08}, "distance_between_the_minima_u½Å": {"HSE06": 1.26, "DD-r²SCAN": 1.23, "HISS": 1.26, "r²SCAN": 1.29}, "longest_move_of_an_atom_Å": {"HSE06": 0.03, "DD-r²SCAN": 0.03, "HISS": 0.03, "r²SCAN": 0.03}, "part_of_each_relaxation_energy_from_ions_beyond_the_cell_eV": 0.01, "states": [{"charge": 1, "net_spin_μB": 0, "structure_in_HSE06": "One Hf lies on a 4-fold site of Ga, with 4 As at 2.58 Å.", "relaxation_energy_eV": {"HSE06": 0.08, "DD-r²SCAN": 0.08, "HISS": 0.09, "r²SCAN": 0.07}, "phonon_energy_meV": {"HSE06": 18, "DD-r²SCAN": 18, "HISS": 19, "r²SCAN": 16}, "Huang_Rhys_factor": {"HSE06": 3.9, "DD-r²SCAN": 3.8, "HISS": 4.2, "r²SCAN": 3.8}}, {"charge": 0, "net_spin_μB": 1, "structure_in_HSE06": "One Hf lies on a 4-fold site of Ga, with 4 As at 2.58 to 2.59 Å.", "relaxation_energy_eV": {"HSE06": 0.08, "DD-r²SCAN": 0.07, "HISS": 0.09, "r²SCAN": 0.07}, "phonon_energy_meV": {"HSE06": 18, "DD-r²SCAN": 18, "HISS": 20, "r²SCAN": 17}, "Huang_Rhys_factor": {"HSE06": 3.8, "DD-r²SCAN": 3.7, "HISS": 4.1, "r²SCAN": 3.7}}], "electron_capture": {"reaction": "Hf_Ga(+1) + e⁻ → Hf_Ga(0)", "centre": "attractive", "energy_released_eV": {"HSE06": 0.06, "DD-r²SCAN": 0.07, "HISS": 0.29, "r²SCAN": -0.13}, "barrier_on_the_curves_eV": {"HSE06": 0.0, "DD-r²SCAN": 0.0, "HISS": 0.13, "r²SCAN": 0.14}, "Marcus's_barrier_eV": {"HSE06": 0.0, "DD-r²SCAN": 0.0, "HISS": 0.12, "r²SCAN": 0.14}, "emitted_light_eV": {"HISS": 0.21}, "its_width_at_0_K_eV": {"HISS": 0.1}, "absorbed_light_that_frees_the_carrier_eV": {"HSE06": 0.14, "DD-r²SCAN": 0.14, "HISS": 0.38}, "doubts_on_the_cross_section": "The coupling along the line is very weak, as it is where symmetry forbids it, so other vibrations, or a band just past the edge, may carry the capture. An attractive centre often captures much faster through its hydrogen-like states.", "direct_multiphonon_cross_section_at_300_K_cm²": {"HSE06": 3.4e-20, "DD-r²SCAN": 3.7e-20, "HISS": 2.7e-21}, "its_range_among_the_hybrids_in_decades": 1.1, "in_HSE06": {"coupling_eV_per_u½Å": 0.0, "coupling_taken_at": "Hf_Ga(0)", "Sommerfeld_factor_at_300_K": 3.2, "coefficient_at_300_K_cm³_per_s": 1.6e-12, "cross_section_cm²": {"150 K": 8.6e-20, "450 K": 2e-20}, "its_activation_energy_near_300_K_eV": -0.03}}, "hole_capture": {"reaction": "Hf_Ga(0) + h⁺ → Hf_Ga(+1)", "centre": "neutral", "energy_released_eV": {"HSE06": 1.28, "DD-r²SCAN": 1.28, "HISS": 1.42, "r²SCAN": 1.08}, "barrier_on_the_curves_eV": {"HSE06": "over 2.5", "DD-r²SCAN": "over 2.5", "HISS": "over 2.5", "r²SCAN": "over 2.5"}, "Marcus's_barrier_eV": {"HSE06": "over 2.5", "DD-r²SCAN": "over 2.5", "HISS": "over 2.5", "r²SCAN": "over 2.5"}, "emitted_light_eV": {"HSE06": 1.21, "DD-r²SCAN": 1.2, "HISS": 1.34}, "its_width_at_0_K_eV": {"HSE06": 0.09, "DD-r²SCAN": 0.1, "HISS": 0.1}, "absorbed_light_that_frees_the_carrier_eV": {"HISS": 1.51}, "doubts_on_the_cross_section": "In HSE06 the capture releases over three times its relaxation energy, where one vibration gives far too little, and other routes usually take over. The coupling is that of one of several orbitals of nearly the same energy, so the carrier's own may differ.", "direct_multiphonon_cross_section_at_300_K_cm²": {"HSE06": "under 1e-24", "DD-r²SCAN": "under 1e-24", "HISS": "under 1e-24", "r²SCAN": "under 1e-24"}, "in_HSE06": {"coupling_eV_per_u½Å": 0.0008, "coupling_taken_at": "Hf_Ga(+1)", "Sommerfeld_factor_at_300_K": 1.0}}, "agreement_between_methods": {"the_level_lies": {"in the gap's upper half": "HSE06, DD-r²SCAN and HISS", "outside the gap": "r²SCAN"}, "the_lower_barrier_on_the_curves_is": {"the electron's": "HSE06, DD-r²SCAN, HISS and r²SCAN"}, "the_electron's_capture_is": {"not inverted": "HSE06, DD-r²SCAN and r²SCAN", "inverted": "HISS"}, "the_hole's_capture_is": {"inverted": "HSE06, DD-r²SCAN, HISS and r²SCAN"}, "range_of_λ_among_the_hybrids_as_percent_of_its_mean": 15}, "atoms_in_HSE06": {"orbital_that_takes_the_carrier": "By Löwdin's projections at x = 0.5 and one k-point, which can make like atoms differ, it has 67% on Hf1 (mostly d), and 3% on the half of the atoms that is furthest from the defect.", "bonds_and_near_distances_that_change_most_Å_from_+1_to_0": ["Ga3–As3 2.480 → 2.449", "Ga1–As1 2.480 → 2.449", "As2–Ga5 2.478 → 2.448", "Ga7–As4 2.479 → 2.449", "As2–Ga4 2.477 → 2.448", "Ga8–As4 2.479 → 2.450"], "columns": "atom | place at x = 0, in Å from the defect's middle | move to x = 1, in Å | moments at x = 0 and 1, in μB | Bader charges likewise", "nearest_atoms": ["Hf1 | 0.00 0.00 0.00 | -0.01 0.01 0.00 | 0.00 0.59 | 1.87 1.66", "As1 | 1.48 1.50 1.48 | 0.00 -0.01 0.01 | 0.00 0.03 | -1.04 -1.03", "As2 | 1.48 -1.48 -1.50 | -0.01 0.01 -0.01 | 0.00 0.04 | -1.05 -1.02", "As3 | -1.50 -1.48 1.48 | 0.00 0.00 0.01 | 0.00 0.03 | -1.04 -1.03", "As4 | -1.49 1.49 -1.49 | -0.01 0.01 -0.03 | 0.00 0.03 | -1.05 -1.03", "Ga1 | 2.87 -0.01 2.87 | -0.01 0.03 0.00 | 0.00 0.01 | 0.81 0.81", "Ga2 | 2.87 -2.87 0.01 | -0.02 0.02 -0.01 | 0.00 0.00 | 0.81 0.82", "Ga3 | 0.01 -2.87 2.87 | -0.03 0.01 0.00 | 0.00 0.01 | 0.81 0.81", "Ga4 | 2.87 0.03 -2.88 | -0.01 -0.03 0.00 | 0.00 0.02 | 0.81 0.80", "Ga5 | -0.03 -2.87 -2.89 | 0.03 0.01 0.00 | 0.00 0.02 | 0.81 0.80", "Ga6 | -0.03 2.89 2.87 | 0.03 -0.01 0.00 | 0.00 0.02 | 0.81 0.80", "Ga7 | 0.01 2.88 -2.88 | -0.02 -0.01 -0.01 | 0.00 0.01 | 0.81 0.81", "Ga8 | -2.88 -0.01 -2.88 | 0.01 0.02 -0.01 | 0.00 0.01 | 0.81 0.81"]}, "curves_in_HSE06": {"columns": "x | Q in u½Å | the cell's energy in eV above its own minimum, of Hf_Ga(+1) | of Hf_Ga(0). Brackets mark a point that the curve leaves out, as one charge's electrons are changing their state there or before it, and a dash one that wasn't obtained.", "points": ["-7.02 | -8.87 | 2.585 | –", "-5.05 | -6.38 | 1.387 | –", "-3.24 | -4.09 | 0.588 | –", "-1.53 | -1.93 | 0.135 | (0.344)", "0.00 | 0.00 | 0.000 | 0.060", "0.25 | 0.32 | 0.004 | 0.034", "0.50 | 0.63 | 0.015 | 0.015", "0.75 | 0.95 | 0.034 | 0.004", "1.00 | 1.26 | 0.061 | 0.000", "2.51 | 3.18 | 0.395 | 0.146", "4.05 | 5.12 | 1.056 | 0.612", "5.56 | 7.03 | 2.049 | 1.413", "7.11 | 8.98 | 3.445 | 2.615"]}, "host_crystal": {"primitive_cell_Å": ["2.8340 -2.8341 0.0000", "-2.8340 0.0000 -2.8340", "2.8340 2.8341 0.0000"], "supercell_matrix": [[3, 6, 3], [3, 0, 3], [3, 0, -3]], "nearest_image_Å": 17, "means_over_directions_in_r²SCAN": {"optical_permittivity": 11.67, "static_permittivity": 13.6, "mean_longitudinal_optical_phonon_meV": 36}, "masses_of_one_band_and_valley_in_HSE06": {"electron": {"density_of_states": 0.061, "harmonic_mean": 0.061}, "hole": {"density_of_states": 0.58, "harmonic_mean": 0.13}}}, "notes_on_the_results": {"notes_with_values_in_HSE06_unless_they_name_another_method": ["In r²SCAN the level lies outside the gap, so one of the two charges would give up its carrier to a band.", "In this host bonds that should be equal can come out slightly unequal. "]}, "run_times": ["HSE06 relaxation and search for lower electronic states in our DFT code, 3 runs (216 atoms): 25 to 108 s each on one H200.", "HSE06 in our DFT code: both charges' relaxations, the points of both curves, and the searches for lower electronic states (216 atoms): 352 s on one H200.", "HSE06 relaxation of the perfect supercell, and band edges in the primitive cell, in our DFT code (216 atoms): 13 s on one H200.", "HSE06 electron–phonon couplings with the band edges in our DFT code (216 atoms): 206 s on one H200.", "DD-r²SCAN in our DFT code: both charges' relaxations, the points of both curves, and the searches for lower electronic states (216 atoms): 412 s on one H200.", "DD-r²SCAN relaxation of the perfect supercell, and band edges in the primitive cell, in our DFT code (216 atoms): 17 s on one H100.", "HISS in our DFT code: both charges' relaxations, the points of both curves, and the searches for lower electronic states (216 atoms): 506 s on one H200.", "HISS relaxation of the perfect supercell, and band edges in the primitive cell, in our DFT code (216 atoms): 24 s on one H100.", "r²SCAN in our DFT code: both charges' relaxations, the points of both curves, and the searches for lower electronic states (216 atoms): 2,043 s on 32 vCPUs (AMD EPYC).", "r²SCAN relaxation of the perfect supercell, and band edges in the primitive cell, in our DFT code (216 atoms): 34 s on 32 vCPUs (AMD EPYC)."]}